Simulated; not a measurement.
{"formula": "La3Ag4Al2", "space_group": "C2/m", "property": "electric field gradients and quadrupole couplings", "method": {"name": "r²SCAN", "program": "dft", "known_error": "In our tests on 74 crystals, 83 quadrupole couplings of various elements lay typically 10% from the measured ones, and within 25% four times in five, though small ones can be far off."}, "notes": ["The gradients are for atoms at rest. Vzz is the tensor's principal value of largest size. A coupling is the size of eQVzz/h, for the isotope's tabulated quadrupole moment Q (Stone, IAEA, INDC(NDS)-0833, 2021). A site's number counts its element's sites in the structure's order."], "caution": "Some of these results are doubtful; see the notes after them.", "values": {"sites": {"La1": {"Vzz_1e21_V_per_m2": 2.75, "asymmetry": 0.63, "isotope": "139La", "quadrupole_coupling_size_MHz": 13.7, "highest_NQR_line_MHz": 2.81}, "La2": {"Vzz_1e21_V_per_m2": 8.53, "asymmetry": 0.15, "isotope": "139La", "quadrupole_coupling_size_MHz": 42.5, "highest_NQR_line_MHz": 9.09}, "Ag1": {"Vzz_1e21_V_per_m2": -6.34, "asymmetry": 0.74}, "Ag2": {"Vzz_1e21_V_per_m2": 14.4, "asymmetry": 0.44}, "Al": {"Vzz_1e21_V_per_m2": 2.11, "asymmetry": 0.53, "Vzz_axis": "towards a neighbouring Ag", "isotope": "27Al", "quadrupole_coupling_size_MHz": 7.5, "highest_NQR_line_MHz": 2.14}}}, "structure": {"cell": {"a": 11.262, "b": 4.725, "c": 9.038, "beta": 113.63}, "sites": [["La", "2a", 0, 0, 0], ["La", "4i", 0.3554, 0, 0.3186], ["Ag", "4i", 0.0936, 0, 0.4142], ["Ag", "4i", 0.2821, 0, 0.9354], ["Al", "4i", 0.3526, 0, 0.685]], "relaxed_in": "r²SCAN", "starting_structure": "a calculated one from the Alexandria database"}, "ground_state": {"method": "r²SCAN", "program": "dft", "energy_above_hull_meV_per_atom": 40, "magnetic_order": "none"}, "notes_on_the_results": {"notes": ["By Löwdin's projections, Al's p orbital along the axis of Vzz holds 0.80 electrons, and the two across it 0.89 each on average. These counts move charge from anions to cations, so they compare only between sites with like neighbours, and to about 0.03 electron. In our tests an imbalance of under 0.2 electron followed the gradient poorly.", "At La1, La2, Ag1 and Ag2, a coarser mesh of k-points may change the gradient by up to a quarter, or by 0.04 × 10²¹ V/m² where it is small."]}, "run_times": {"this_property": ["r²SCAN single point with electric field gradients, 2 runs (9 atoms): 25 s (1,920 k-points) and 32 s (980 k-points) on 16 vCPUs.", "r²SCAN single point (9 atoms, 480 k-points): 20 s on 16 vCPUs (Intel Xeon).", "Together these used 21 vCPU-minutes."]}}